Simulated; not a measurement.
{"step": "Rh(acac)(cod)* + O* → Rh(cod)* + CH3C(O)2CHC(CH3)O*", "covered_by": "O*, 14 in the cell, or 7.9 a nm²", "abbreviations": {"acac": "acetylacetonate, C5H7O2", "cod": "1,5-cyclooctadiene, C8H12"}, "face": "Rh(211)", "about": "Part of a network of reactions for the thermal atomic layer deposition of Rh on itself. The slab was cut from the crystal at rev-vdW-DF2's lattice (a = 3.811 Å), and is 8.4 Å thick, with its lowest 50% of atoms held. It has (111) terraces three atoms wide, between (100) steps. In rev-vdW-DF2's tests of this slab with Cl, CO and an adatom, a finer k-mesh than the energies' moved an energy of adsorption by up to 0.02 eV (1.3%), a wider cell (where the site was the same) by 0.006 eV (0.4%), and more held layers by 0.03 eV (1.7%), where the percentages are of those energies' mean size. The clean slab has no moment in rev-vdW-DF2, but r²SCAN+rVV10 has a magnetic state that is 2 meV an atom lower, which isn't used.", "method": "Plane-wave PAW DFT in our DFT code. rev-vdW-DF2 made the structures and vibrations, from starts that learned potentials proposed, and r²SCAN+rVV10, optB88-vdW and RPBE are single points on those structures. optB88-vdW is close kin to rev-vdW-DF2, so their agreement shows little. RPBE has no dispersion, so it binds large fragments too weakly, to the slab and to each other. A star marks what is adsorbed. Energies are electronic, with no zero-point energy unless they say so. PET-MAD ran with D3 dispersion. The slab is Rh120, with its lowest 60 atoms held, in a cell of 1.78 nm² by 27.5 Å, with a dipole correction. Its k-mesh is 2×2 shifted for structures and 2×2 shifted for energies, which are extrapolated from a Gaussian smearing of 0.2 eV. Each energy had a search for lower electronic states. rev-vdW-DF2's also tested for a magnet, and the other methods have spin only where it found one. In a bond or a structure the slab's atoms are marked (s) and the layer's (l), and z is from the slab's highest atom under the layer alone. Atoms count as bonded within 1.22 times the sum of their covalent radii plus 0.1 Å, and hollows of different stacking aren't told apart. Wavenumbers are with the slab held still, so by the reduced mass the stretch of a bond to one of its atoms is too low, by up to about half where that atom is much the lighter. The layer is held still too, so the stretch of a heavy atom's bond to one of its light atoms can be several times too low. The layer's copies are spectators, and whatever the equation names is added to them. Every structure has that same count, which stay whole on the slab but are arranged anew, and its energy is taken against the layer alone, as its own search arranged it, which needn't be the lowest way. What is added can squeeze the spectators into the rest of a small cell, which can cost more than on a wide face at this coverage. Only a metal atom that is added, bare or in a complex, may bond to spectators, and not if one of its ligands is their like. Any other bond to one counts as another species, and so as another step. Whether such a layer would form, or last at a process's temperature, isn't tested here. Each reactant and product is at its lowest found, in a cell of its own with the whole layer. But Rh(acac)(cod)* was sought by landing the free molecule, so a lower form may lie behind a barrier. A path may pass through such a form, and the values still count from the given one.", "the_layer_alone_in_rev-vdW-DF2": {"copies_by_their_bonds": {"O to 3 Rh": 13, "O to 2 Rh": 1}}, "search": "The learned potential PET-MAD began 64 scans, and refined the lowest. DFT tried 1 of its lowest paths, and a lower one may exist. Moves between sites, of the spectators too, are taken to be faster than the step.", "known_errors": ["Against 15 barriers of small molecules on Ru, Rh, Ir and NiAl, derived from measurements (three are those of functionals that match molecular beams, one of them RPBE), the mean absolute error was 0.41 eV (46% of the mean size) in rev-vdW-DF2, 0.50 (55%) in r²SCAN+rVV10, 0.35 (39%) in optB88-vdW and 0.16 (18%) in RPBE. On average rev-vdW-DF2 put the 7 from the gas 0.56 eV (77%) too low, the 5 splittings on the surface 0.29 eV (31%) too low and the 3 recombinations 0.28 eV (22%) too high. In rev-vdW-DF2, 29 differences between them of over 0.2 eV (0.87 on average) were 58% off, and 86% had the right sign. So rev-vdW-DF2 missed our pass mark (0.2 eV and 25%, with differences under 50% off and 85% right in sign). RPBE met it. Trends between faces are barely tested. No measured case had a halogen, a precursor or a large ligand, or was on Mo or a silicide.", "In all 26 whole reactions that were checked against tabulated enthalpies (of metal halides, carbonyls and RuO₄), all four methods put the way from the gaseous precursor to the film too far uphill, by a mean 1.6 to 1.9 eV a molecule (47% to 57% of the mean size). Their spread doesn't show this error, and how it's shared among the steps is unknown.", "That check is of clean faces. Among spectators only two values were checked, water's binding among O on Ru and CO's barrier to burning among O on Rh (with 0.44 of a layer, against the measured 0.5), and the mean absolute error was 0.18 eV (20% of the mean size) in rev-vdW-DF2, 0.33 (37%) in r²SCAN+rVV10, 0.18 (21%) in optB88-vdW and 0.27 (30%) in RPBE. These are too few for a pass.", "A lower arrangement may exist. A fragment that is no step's reactant has seldom had such a start.", "Of 161 random states and tops on covered faces, a search twice as long from another seed found one lower by over 0.1 eV for 29 (18%), by 1.12 eV at most, and only a higher one for 25. It found one for 1 of the 2 that had none.", "In 14 random cases with no spin in the narrower cells, VASP's r²SCAN+rVV10 gave the saddles' heights over their two ends within 0.008 eV of this program's on average (1.0% of their mean size), and 0.04 eV at worst."], "outcome": "On the lowest proposed path DFT couldn't converge this step's saddle, so the barrier is only an estimate, which may be too high or too low. The top is no stationary point: DFT relaxed it with its reacting coordinates held where PET-MAD's path was highest, and with springs on any other bond within the adsorbate that was about to part. ", "in_rev-vdW-DF2": {"apart": {"Rh(acac)(cod)*": "C to 1 Rh", "O*": "O to 3 Rh"}, "at_the_top": {"bonds_to_the_slab_Å": {"Rh1–Rh(s)": [2.65, 2.72, 2.85], "O7–Rh(s)": [2.15, 2.15], "O15–Rh(s)": [2.13, 2.15], "O36–Rh(s)": [2.0, 2.06, 2.06]}, "own_bonds_Å": {"C2–C6": 1.5, "C6–O7": 1.33, "C6–C8": 1.44, "C8–C10": 1.38, "C10–C11": 1.5, "C10–O15": 1.33, "Rh1–C16": 2.12, "Rh1–C18": 2.14, "C16–C18": 1.42, "C18–C20": 1.52, "C20–C23": 1.54, "Rh1–C26": 2.15, "C23–C26": 1.51, "Rh1–C28": 2.13, "C26–C28": 1.42, "C28–C30": 1.52, "C16–C33": 1.51, "C30–C33": 1.54}, "bader_charge_e": -0.65, "bader_charges_e": {"Rh1": 0.34, "C2": 0.02, "C6": 0.76, "O7": -1.04, "C8": -0.01, "C10": 0.61, "C11": 0.02, "O15": -1.04, "C16": -0.06, "C18": -0.08, "C20": 0.05, "C23": 0.06, "C26": -0.07, "C28": -0.09, "C30": 0.05, "C33": 0.05, "O36": -0.78}, "work_function_eV": {"the_layer_alone": 5.82, "with_it": 4.83}, "wavenumbers_cm-1": "244i 32i 49 51 64 86 96 101 103 127 152 167 169 182 210 216 221 229 249 262 284 319 321 354 365 374 402 417 421 458 468 483 526 529 551 611 652 663 668 752 769 774 807 820 840 858 877 890 904 927 962 966 976 976 991 992 999 1005 1052 1067 1126 1137 1154 1165 1199 1212 1214 1223 1266 1275 1285 1313 1321 1339 1347 1348 1351 1357 1402 1405 1416 1417 1419 1425 1435 1444 1451 1464 1518 2892 2896 2919 2932 2943 2943 2947 2957 2963 2982 2984 2994 3010 3039 3044 3047 3048 3050 3107", "to_the_nearest_spectators_Å": ["H5–O(l) 2.50", "H17–O(l) 2.51", "H3–O(l) 2.54"]}}, "notes": ["Rh(acac)(cod)* is bound differently on the clean face (Rh to 5 Rh; C to 1 Rh (×4); O to 1 Rh (×2); H to 1 Rh), so the two faces' values are of unlike states.", "Some of the clean face's values are from a cell of another width.", "The clean face's top is no saddle.", "The two faces' tops are bound in unlike ways, so their difference includes a change of path."], "doubts": ["Some of these results are doubtful; see the notes after them."], "notes_on_the_results": {"doubts": ["Rh(acac)(cod)*, with the layer, moves an atom of the slab by about 0.78 Å, so it doesn't simply lie on the face as that was cut."]}, "run_times": ["a search for a fragment's layers with the learned potential PET-MAD (160 atoms): 5,590 s on 16 vCPUs (Intel Xeon).", "anneals by molecular dynamics, and relaxations with a learned potential, and not DFT (134 atoms): 45 s on one shared H100.", "relaxations with a learned potential, and not DFT (134 atoms): 1 s on one shared H100.", "rev-vdW-DF2 relaxation of a slab in our DFT code, 5 runs (134 atoms): 206 to 1,100 s each on 16 vCPUs (AMD EPYC, Intel Xeon).", "rev-vdW-DF2 single point on a slab in our DFT code, with a search for lower electronic states, 4 runs (134 to 170 atoms): 84 to 626 s each on 16 vCPUs (AMD EPYC).", "a search for a fragment's poses with the learned potential PET-MAD (155 atoms): 2,779 s on 16 vCPUs (AMD EPYC).", "a search for a step's saddles with the learned potential PET-MAD, 2 runs (156 to 170 atoms): 7,628 to 8,325 s each on 16 vCPUs (AMD EPYC).", "a search for a fragment's poses among spectators with the learned potential PET-MAD (169 atoms): 3,794 s on 16 vCPUs (Intel Xeon).", "rev-vdW-DF2 search for a saddle and its ends in our DFT code, with the learned potential PET-MAD choosing the steps (170 atoms): 14,507 s on 16 vCPUs (AMD EPYC).", "r²SCAN+rVV10 single point on a slab in our DFT code, with a search for lower electronic states, 2 runs (134 to 170 atoms): 434 to 945 s each on 16 vCPUs (Intel Xeon).", "optB88-vdW single point on a slab in our DFT code, with a search for lower electronic states, 2 runs (134 to 170 atoms): 98 to 238 s each on 16 vCPUs (AMD EPYC, Intel Xeon).", "RPBE single point on a slab in our DFT code, with a search for lower electronic states, 2 runs (134 to 170 atoms): 69 to 87 s each on 16 vCPUs (AMD EPYC).", "rev-vdW-DF2 force constants of an adsorbate by finite differences in our DFT code, 6 runs (170 atoms): 3,218 to 8,284 s each on 16 vCPUs (Intel Xeon)."]}